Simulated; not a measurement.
{"formula": "K2LuIO6", "space_group": "Fm-3m", "property": "refractive index and optical absorption", "method": {"name": "r²SCAN by independent particles, moved to HSE06's gap, without excitons, local fields, phonons or spin–orbit coupling", "program": "dft", "known_error": "In our tests on 54 crystals with direct gaps over 1.2 eV, it missed the refractive index measured below the gap by 3% on average, while Abbe numbers were about a quarter too high, and absorption near the edge was often only half the measured."}, "notes": ["If p, d or f levels of I form a band edge, spin–orbit coupling mixes them, which can brighten a weak or forbidden transition, though not one that parity forbids.", "r²SCAN puts lutetium's filled 4f level too high, so it may form the valence top here or mix into it, where a real crystal's doesn't.", "The remaining notes are on the crystal's structure and ground state.", "The gap in r²SCAN is typically 20 to 30% too narrow, by our tests."], "structure": {"cell": {"a": 8.143}, "sites": [["K", "8c", 0.25, 0.25, 0.25], ["Lu", "4a", 0, 0, 0], ["I", "4b", 0.5, 0.5, 0.5], ["O", "24e", 0.2693, 0, 0]], "relaxed_in": "r²SCAN", "starting_structure": "a guess, made by putting other elements into another crystal's structure, and relaxing or resizing it with learned potentials"}, "values": {"refractive_index_at_long_wavelengths": 1.84, "electronic_permittivity": 3.39, "refractive_index_at_589_nm": 1.87, "abbe_number": 43, "onset_of_direct_absorption_at_1_per_μm_eV": 4.92, "onset_above_band_gap_eV": 0.91, "onset_of_direct_absorption_at_10_per_μm_eV": 5.33, "direct_absorption_at_589_nm_per_μm": 0, "efficiency_of_an_ideal_solar_cell_0.5_μm_thick_by_direct_absorption_percent": 0.0}, "ground_state": {"method": "r²SCAN", "program": "dft", "energy_above_hull_meV_per_atom": 0, "magnetic_order": "none"}, "notes_on_the_results": {"notes": ["Every transition is moved up by 1.15 eV, which makes the least direct gap 4.01 eV, as in HSE06. That is also its band gap.", "The transition across r²SCAN's least direct gap, at Γ, is forbidden or nearly so: its Kane energy 2|p|²/m is under 0.01 eV. The first transition at that point whose mean Kane energy is 1 eV or more lies 0.90 eV higher.", "Direct absorption that is under 1 per μm, but can still matter in a thick piece, begins at the least direct gap of 4.01 eV.", "Up to 11 eV, the mean ε₂, smoothed by 0.1 eV, has peaks of 1.8 at 5.8 eV, 3.4 at 8.1 eV and 3.9 at 9.2 eV.", "The onsets share the error of HSE06's gap. In our tests on crystals other than halides to which it gave 4 to 6 eV, HSE06 missed 14 measured band gaps by 0.4 eV on average, nearly always too narrow, and 28 edges of absorption by as much, either way."]}, "run_times": {"this_property": ["HSE06 single point with band energies (10 atoms, 4×4×4 k-mesh, bands at 1 k-point): 18 s on 16 vCPUs (Intel Xeon).", "r²SCAN single point with independent-particle optics (10 atoms, 5×5×5 k-mesh, 83 bands, k·p interpolation between the k-points): 46 s on 4 vCPUs (Intel Xeon).", "r²SCAN single point with independent-particle optics (10 atoms, 5×5×5 k-mesh, 1 k-point for the optics, 22 empty bands): 13 s on 4 vCPUs (Intel Xeon).", "Together these used 8.7 vCPU-minutes."]}}